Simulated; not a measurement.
{"material": "amorphous Sn₀.₇La₀.₃O₁.₈₅ on GaN", "family": "amorphous insulators on GaN and silicon carbide", "design": {"channel": "GaN", "host": "Sn", "guest": "La", "share": 0.3, "nitrogen": 0}, "what": "one cell of amorphous Sn₀.₇La₀.₃O₁.₈₅", "formula": "La12Sn28O74", "method": "Quenched from the melt with the learned potential PET-MAD, which also gave the vibrations, and relaxed with its cell in r²SCAN (our DFT code). The gap with vibrations is from one snapshot, so its difference from the gap at rest is noisy. A gap is at Γ. It passes over one filled level for every 20 anions, and up to as many empty ones that are spread over fewer than ten atoms. The optical permittivity is from r²SCAN in VASP.", "check_against_measurements": {"summary": "Barriers for holes were compared with 18 photoemission values from three groups, mostly of simple oxides on GaN. A change of insulator within one group's values was 0.63 eV off, against 1.03 eV for predicting no change, but among the metal oxides alone it was hardly better than predicting no change. Barriers for electrons failed the same check (1.6 eV off, no better than no change), and oxynitrides, the interface's own dipole and the other properties are unchecked.", "properties": {"barrier for holes": {"bar": "missed, with an error in a change of 0.63 eV, where 0.5 was allowed and predicting no change gives 1.03", "least_change_taken_as_resolved": "0.65 eV"}}, "failed": {"barrier for electrons": "an error in a change of 1.63 eV, against a bar of 0.50 and 1.60 for predicting no change"}}, "known_limit": "Against 12 measured cases on GaN and SiC, ten of this method's conduction edges were within about 0.8 eV, as often high as low. MgO's was about 3 eV too low, and that of an oxide of Al and Ti 1.5 eV too high. So a change in the barrier for electrons between insulators was no better than predicting none.", "caveats": ["By our own rule, a cell is partly crystallised if its cations' strongest Bragg peak is over half a perfect crystal's. Glassy ones have 0.15 to 0.4 of it, and some lie between.", "The hybrid's gaps of these glasses can miss those of real films by about 2 eV either way. Silica's is 9.9 eV against a measured 8.9 (Afanas'ev and Stesmans, 2000), and MgO's barriers on GaN are 2.3 eV for holes and 0.1 for electrons, against a measured 1.2 and 2.8 (Supardan and colleagues, 2019)."], "quench_ps": 13.8, "partly_crystallised": false, "density_g_cm3": 6.298, "optical_permittivity_zz": 4.104, "gap_ev": {"r2scan": 2.482, "hse06": 3.459, "dielectric_dependent_pbe0": 4.135, "dielectric_dependent_pbe0_with_vibrations": 3.924}, "cations": {"La": {"anions_around": 7.667, "median_bond_angstrom": 2.527}, "Sn": {"anions_around": 5.643, "median_bond_angstrom": 2.064}}, "largest_force_left_ev_angstrom": 0.03, "structure_from_learned_potential": {"lattice_angstrom": [[11.77, 0.0, 0.0], [0.0, 11.77, 0.0], [0.0, 0.0, 11.77]], "sites_fractional": [["O", 0.7486, 0.3403, 0.1714], ["La", 0.4517, 0.6224, 0.6443], ["O", 0.7722, 0.9391, 0.9344], ["O", 0.7017, 0.1583, 0.0578], ["Sn", 0.8026, 0.4633, 0.2716], ["O", 0.1618, 0.7385, 0.8968], ["Sn", 0.1355, 0.9006, 0.9329], ["O", 0.8243, 0.975, 0.6766], ["Sn", 0.3778, 0.3168, 0.3277], ["O", 0.3487, 0.9447, 0.2047], ["O", 0.1707, 0.2838, 0.7149], ["Sn", 0.6537, 0.5566, 0.9349], ["O", 0.5231, 0.5607, 0.8307], ["Sn", 0.6728, 0.8782, 0.6553], ["O", 0.7492, 0.1635, 0.8294], ["O", 0.741, 0.7577, 0.7648], ["Sn", 0.4105, 0.1006, 0.5623], ["Sn", 0.4006, 0.6003, 0.3508], ["O", 0.4037, 0.9979, 0.4301], ["Sn", 0.875, 0.0471, 0.8366], ["O", 0.6074, 0.58, 0.1095], ["O", 0.6384, 0.9416, 0.5012], ["O", 0.8528, 0.6023, 0.3971], ["O", 0.4087, 0.2512, 0.4848], ["O", 0.9684, 0.7849, 0.2717], ["Sn", 0.663, 0.1989, 0.2295], ["O", 0.7205, 0.7027, 0.9707], ["O", 0.9429, 0.6724, 0.7856], ["Sn", 0.8555, 0.7857, 0.896], ["O", 0.4717, 0.2249, 0.8936], ["O", 0.842, 0.141, 0.2331], ["Sn", 0.7461, 0.7134, 0.1417], ["O", 0.5198, 0.7958, 0.6784], ["O", 0.8653, 0.3353, 0.9505], ["O", 0.3935, 0.7327, 0.9776], ["O", 0.1949, 0.9691, 0.7861], ["O", 0.5981, 0.9775, 0.776], ["La", 0.0717, 0.2489, 0.3229], ["Sn", 0.7962, 0.3325, 0.7913], ["O", 0.8136, 0.2609, 0.6255], ["O", 0.3006, 0.6305, 0.4852], ["Sn", 0.283, 0.5994, 0.9444], ["Sn", 0.5795, 0.1458, 0.783], ["O", 0.0099, 0.1192, 0.7517], ["La", 0.0729, 0.9574, 0.6068], ["La", 0.9557, 0.9662, 0.1929], ["Sn", 0.9929, 0.2508, 0.6338], ["O", 0.2925, 0.9403, 0.9892], ["O", 0.7675, 0.5079, 0.8175], ["O", 0.9639, 0.3597, 0.7614], ["O", 0.7149, 0.7393, 0.3138], ["La", 0.3696, 0.1172, 0.0645], ["O", 0.6611, 0.8591, 0.1459], ["O", 0.1048, 0.5664, 0.6022], ["Sn", 0.2333, 0.1348, 0.7662], ["La", 0.783, 0.0932, 0.4934], ["O", 0.1876, 0.8785, 0.4333], ["O", 0.4199, 0.4011, 0.684], ["O", 0.0604, 0.3559, 0.5173], ["La", 0.0442, 0.6531, 0.1634], ["La", 0.5459, 0.885, 0.3292], ["O", 0.5714, 0.1517, 0.6098], ["Sn", 0.6789, 0.6229, 0.4461], ["Sn", 0.1522, 0.7176, 0.4928], ["O", 0.5995, 0.3992, 0.9781], ["O", 0.1734, 0.7761, 0.6548], ["O", 0.4001, 0.0827, 0.7372], ["O", 0.1309, 0.5206, 0.9007], ["O", 0.3996, 0.7376, 0.2518], ["O", 0.647, 0.5552, 0.6021], ["O", 0.8463, 0.5746, 0.1543], ["O", 0.088, 0.6054, 0.3754], ["Sn", 0.6533, 0.9957, 0.0491], ["La", 0.0766, 0.3284, 0.9229], ["O", 0.5755, 0.0538, 0.2078], ["O", 0.2271, 0.1787, 0.9309], ["O", 0.2369, 0.0928, 0.5881], ["O", 0.9911, 0.1316, 0.5096], ["O", 0.3038, 0.1697, 0.2648], ["Sn", 0.2578, 0.0035, 0.3363], ["O", 0.523, 0.688, 0.437], ["La", 0.5964, 0.3482, 0.5415], ["La", 0.2534, 0.4078, 0.5691], ["O", 0.9418, 0.0953, 0.9941], ["Sn", 0.8018, 0.6178, 0.6851], ["O", 0.8992, 0.7782, 0.0632], ["Sn", 0.8674, 0.2288, 0.0809], ["O", 0.2337, 0.6414, 0.1068], ["O", 0.5047, 0.0002, 0.9771], ["O", 0.1249, 0.8531, 0.1023], ["O", 0.2918, 0.601, 0.77], ["Sn", 0.8715, 0.786, 0.4091], ["O", 0.1057, 0.0514, 0.2838], ["O", 0.9919, 0.7823, 0.5268], ["Sn", 0.4995, 0.4453, 0.1111], ["O", 0.3823, 0.4784, 0.228], ["O", 0.9804, 0.9013, 0.8547], ["O", 0.8517, 0.949, 0.3755], ["O", 0.937, 0.4012, 0.3437], ["Sn", 0.3075, 0.8023, 0.1149], ["O", 0.5026, 0.2926, 0.1971], ["O", 0.0219, 0.2914, 0.1259], ["La", 0.4222, 0.885, 0.8322], ["O", 0.2247, 0.3661, 0.3727], ["O", 0.7606, 0.7438, 0.5468], ["Sn", 0.4796, 0.3889, 0.8411], ["O", 0.6602, 0.4768, 0.3601], ["O", 0.44, 0.4558, 0.4403], ["O", 0.8673, 0.4965, 0.5953], ["Sn", 0.9854, 0.5068, 0.4768], ["O", 0.6244, 0.3265, 0.7543], ["O", 0.6607, 0.2247, 0.3942], ["Sn", 0.1166, 0.6446, 0.7582], ["O", 0.3763, 0.4501, 0.9806]]}, "structure_after_r2scan": {"lattice_angstrom": [[11.788, 0.062, -0.08], [0.062, 11.986, -0.01], [-0.08, -0.01, 11.522]], "sites_fractional": [["O", 0.7445, 0.3329, 0.1737], ["La", 0.4501, 0.6296, 0.6478], ["O", 0.769, 0.9388, 0.9236], ["O", 0.6943, 0.1566, 0.0528], ["Sn", 0.7965, 0.4635, 0.2634], ["O", 0.1453, 0.7268, 0.8991], ["Sn", 0.1308, 0.8897, 0.9335], ["O", 0.8218, 0.9767, 0.6776], ["Sn", 0.3715, 0.3213, 0.3232], ["O", 0.347, 0.9468, 0.2111], ["O", 0.1787, 0.2596, 0.6887], ["Sn", 0.6559, 0.5648, 0.951], ["O", 0.5298, 0.5665, 0.8335], ["Sn", 0.6724, 0.8818, 0.6572], ["O", 0.7604, 0.1674, 0.8274], ["O", 0.7332, 0.7558, 0.769], ["Sn", 0.3994, 0.1084, 0.5562], ["Sn", 0.4062, 0.6002, 0.338], ["O", 0.4181, 0.9952, 0.4327], ["Sn", 0.8799, 0.0451, 0.8363], ["O", 0.598, 0.5697, 0.1188], ["O", 0.6545, 0.9411, 0.4958], ["O", 0.8481, 0.6044, 0.3995], ["O", 0.4002, 0.2593, 0.4865], ["O", 0.9264, 0.7759, 0.2575], ["Sn", 0.6558, 0.1957, 0.2291], ["O", 0.7163, 0.7143, 0.9903], ["O", 0.9421, 0.6752, 0.7768], ["Sn", 0.852, 0.7871, 0.8912], ["O", 0.4753, 0.2265, 0.8797], ["O", 0.8306, 0.131, 0.2394], ["Sn", 0.7845, 0.7325, 0.1551], ["O", 0.5199, 0.8009, 0.6771], ["O", 0.8661, 0.3324, 0.9588], ["O", 0.3766, 0.7334, 0.9648], ["O", 0.1861, 0.9604, 0.7828], ["O", 0.5898, 0.9896, 0.7689], ["La", 0.0715, 0.2469, 0.3328], ["Sn", 0.8055, 0.3401, 0.7941], ["O", 0.8232, 0.265, 0.6286], ["O", 0.3013, 0.6235, 0.4716], ["Sn", 0.2739, 0.5943, 0.9571], ["Sn", 0.5942, 0.156, 0.7799], ["O", 0.0174, 0.1176, 0.7532], ["La", 0.0649, 0.962, 0.5698], ["La", 0.9599, 0.9661, 0.1997], ["Sn", 0.9997, 0.2558, 0.6382], ["O", 0.2872, 0.941, 0.9876], ["O", 0.7716, 0.5139, 0.8304], ["O", 0.9771, 0.3584, 0.7741], ["O", 0.7063, 0.7416, 0.3163], ["La", 0.3746, 0.1088, 0.0758], ["O", 0.7293, 0.893, 0.1652], ["O", 0.1042, 0.5718, 0.5903], ["Sn", 0.2086, 0.1257, 0.7843], ["La", 0.7844, 0.0983, 0.4937], ["O", 0.1824, 0.8646, 0.407], ["O", 0.4275, 0.4167, 0.6788], ["O", 0.0587, 0.363, 0.5202], ["La", 0.0548, 0.6422, 0.1496], ["La", 0.5479, 0.8869, 0.3273], ["O", 0.5611, 0.1584, 0.6092], ["Sn", 0.6765, 0.6237, 0.4446], ["Sn", 0.1567, 0.7131, 0.4778], ["O", 0.606, 0.3999, 0.9746], ["O", 0.1969, 0.7734, 0.6423], ["O", 0.3649, 0.0799, 0.7229], ["O", 0.1305, 0.5106, 0.9972], ["O", 0.4201, 0.741, 0.2444], ["O", 0.6446, 0.5585, 0.6045], ["O", 0.8432, 0.5717, 0.146], ["O", 0.0785, 0.6071, 0.3623], ["Sn", 0.6603, 0.9934, 0.0484], ["La", 0.0782, 0.3349, 0.9541], ["O", 0.5692, 0.0535, 0.2041], ["O", 0.2219, 0.1815, 0.944], ["O", 0.2287, 0.0798, 0.5104], ["O", 0.9877, 0.1409, 0.5088], ["O", 0.3067, 0.1727, 0.2632], ["Sn", 0.2594, 0.0089, 0.3487], ["O", 0.519, 0.6834, 0.4427], ["La", 0.5907, 0.3532, 0.5372], ["La", 0.2531, 0.4127, 0.5686], ["O", 0.9356, 0.0865, 0.0021], ["Sn", 0.7965, 0.6152, 0.6885], ["O", 0.9216, 0.7673, 0.0451], ["Sn", 0.8592, 0.2201, 0.0844], ["O", 0.2468, 0.6531, 0.1268], ["O", 0.506, 0.9771, 0.9884], ["O", 0.1274, 0.851, 0.1062], ["O", 0.2562, 0.5702, 0.7801], ["Sn", 0.8688, 0.7842, 0.4196], ["O", 0.1069, 0.0544, 0.284], ["O", 1.0, 0.7723, 0.5289], ["Sn", 0.5, 0.4374, 0.1075], ["O", 0.377, 0.4755, 0.2187], ["O", 0.9777, 0.8993, 0.8514], ["O", 0.8972, 0.9479, 0.4128], ["O", 0.93, 0.4022, 0.3429], ["Sn", 0.312, 0.8082, 0.1159], ["O", 0.4994, 0.2891, 0.1942], ["O", 0.012, 0.2787, 0.1374], ["La", 0.4164, 0.8971, 0.8247], ["O", 0.2191, 0.3709, 0.3679], ["O", 0.76, 0.7426, 0.552], ["Sn", 0.4893, 0.3942, 0.8379], ["O", 0.6599, 0.4777, 0.36], ["O", 0.441, 0.4548, 0.4303], ["O", 0.8705, 0.4967, 0.6023], ["Sn", 0.9805, 0.5093, 0.4733], ["O", 0.6345, 0.3319, 0.7506], ["O", 0.6552, 0.2233, 0.3962], ["Sn", 0.113, 0.6632, 0.7392], ["O", 0.3796, 0.4494, 0.9736]]}, "run_times": ["r²SCAN and HSE06 on the channel's crystal in our DFT code (4 atoms): 11 s on 16 vCPUs (Intel Xeon).", "melt, quench and vibrations of the glass with PET-MAD, 6 runs (114 atoms): 973 to 2,774 s each on 4 vCPUs (AMD EPYC, Intel Xeon).", "r²SCAN relaxation of the glass in our DFT code, 6 runs (114 atoms): 178 to 932 s each on 16 vCPUs (AMD EPYC, Intel Xeon).", "levels of the glass in our DFT code, once with HSE06 and twice with dielectric-dependent PBE0, 6 runs (114 atoms): 423 to 770 s each on 16 vCPUs (AMD EPYC, Intel Xeon).", "melt and quench of the insulator on the channel with PET-MAD, 10 runs (291 atoms): 539 to 1,801 s each on 16 vCPUs (AMD EPYC, Intel Xeon).", "r²SCAN relaxation of the stack in our DFT code, 10 runs (381 atoms): 445 to 989 s each on 16 vCPUs (Intel Xeon)."]}